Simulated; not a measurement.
{"formula": "CaTi4O9", "space_group": "P4/n", "property": "electronic permittivity and Born charges", "method": {"name": "HSE06 perturbation theory, with the ions held, on the structure from r²SCAN", "program": "dft", "known_error": "In our tests of HSE06 on 19 crystals without moments, the electronic permittivity was typically 2% from the measured one, and at worst 35% too low."}, "notes": ["The indices and the reflectance, at normal incidence, hold well below the gap and above the vibrations, and the polarisability is by Clausius and Mossotti's relation. A single permittivity is a mean over directions, and the single index and the reflectance follow from the mean electronic permittivity. The principal indices are listed lowest first, and the birefringence is their spread.", "Tensors have x along a and y in the plane of a and b, and a Born tensor is that of the atom at its site's listed position, with a row for each direction of the field. An element's sites are numbered in the structure's order.", "The structure's stability wasn't tested in HSE06.", "The remaining notes are on the crystal's structure and ground state.", "In a wide-gap oxide of Ti, V, Nb, Ta, Mo or W, the gap in r²SCAN is typically 0 to 15% below the measured edge of absorption, by our tests."], "caution": "The crystal's structure or ground state is in some doubt; see the notes after the results.", "structure": {"origin_choice": 2, "cell": {"a": 8.44, "c": 4.784}, "sites": [["Ca", "2c", 0.25, 0.25, 0.3318], ["Ti", "8g", 0.0384, 0.657, 0.1445], ["O", "2a", 0.25, 0.75, 0], ["O", "8g", -0.0028, 0.3235, 0.515], ["O", "8g", 0.0434, 0.1452, 0.0067]], "relaxed_in": "r²SCAN", "starting_structure": "a calculated one from the Materials Project"}, "values": {"electronic_permittivity": 3.85, "refractive_index": 1.96, "principal_refractive_indices": [1.939, 1.939, 2.004], "birefringence": 0.065, "reflectance_below_the_gap": 0.105, "electronic_polarisability_Å3_per_formula_unit": 19.8, "electronic_permittivity_tensor": [[3.76, 0, 0], [0, 3.76, 0], [0, 0, 4.02]], "born_charges_e": [{"site": "Ca", "mean": 2.58, "tensor": [[2.57, 0, 0], [0, 2.57, 0], [0, 0, 2.61]]}, {"site": "Ti", "mean": 4.13, "tensor": [[3.78, 0.16, -0.23], [0.16, 4.42, 0.12], [0.04, 0.03, 4.18]]}, {"site": "O1", "mean": -2.4, "tensor": [[-2.97, -0.18, 0], [0.18, -2.97, 0], [0, 0, -1.25]]}, {"site": "O2", "mean": -1.74, "tensor": [[-1.21, 0.07, 0.44], [0.08, -1.03, -0.25], [0.28, -0.15, -2.98]]}, {"site": "O3", "mean": -2.43, "tensor": [[-2.52, 0.51, 0.39], [0.42, -3.24, 0.23], [0.25, 0.12, -1.54]]}]}, "ground_state": {"method": "r²SCAN", "program": "dft", "energy_above_hull_meV_per_atom": 114, "magnetic_order": "none"}, "notes_on_the_results": {"notes": ["The remaining notes are on the crystal's structure and ground state.", "Another structure of this formula, one built by analogy in space group Pmmn, lies 83 meV per atom below the crystal."]}, "run_times": {"this_property": ["HSE06 single point (28 atoms, 8 k-points): 11 s on 16 vCPUs (AMD EPYC).", "HSE06 DFPT permittivity and Born charges with their ground state (28 atoms, 8 k-points, further k-points of its own for the field's response): 58 s on 16 vCPUs (AMD EPYC).", "Together these used 18 vCPU-minutes."]}}